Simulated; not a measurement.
{"formula": "YPt2Ag", "space_group": "P4/mmm", "property": "optical response and colour of a metal", "method": {"name": "r²SCAN", "program": "dft", "known_error": "In our tests on 21 metals, its reflectance near 633 nm missed the measured one by 4 percentage points in the median, but by 19 to 28 in copper, TiN and AuAl₂, and in an earlier test by 38 in VN."}, "notes": ["The spectrum is that of independent particles, without local fields or spin–orbit coupling. The free electrons' damping isn't calculated, but taken as 0.1 eV. The transitions between bands are smeared by 0.1 eV, and their lifetimes, which would smooth peaks and dips, are left out.", "A reflectance is a flat surface's at normal incidence, and the colour is that of its mirror reflection in daylight. They and ε are means over polarisations. The film is free-standing and has that mean ε, and the sunlight is AM1.5G. The sphere is far smaller than the wavelength, and a value for a range is a mean over photon energy.", "r²SCAN puts the filled d bands of Ag too high, so any transitions from them begin too low, in a true metal by some tenths of an eV.", "The lowest plasmon is taken as the first energy at which ε₁ rises through zero with an ε₂ under 2, or under 5 if that zero is sharp. The strongest peak of energy loss can lie far higher. Over 8 eV ε₁ often grazes zero, so the plasmon can be many eV wide, and another zero could have counted. Its energy hasn't been tested against measurement."], "values": {"unscreened_plasma_energy_of_free_electrons_eV": 3.77, "least_unscreened_plasma_energy_over_polarisations_eV": 3.6, "polarisation_of_plasmon_and_onset": "along c", "lowest_plasmon_eV": 12.78, "interband_onset_eV": null, "reflectance_percent": {"450 nm": 59, "550 nm": 57, "633 nm": 60, "650 nm": 61}, "permittivity_at_633_nm": {"ε1": -2.8, "ε2": 30}, "interband_ε2": {"0.5 eV": 6.7, "0.75 eV": 12, "1 eV": 25, "1.25 eV": 31, "1.5 eV": 46, "2 eV": 28, "3 eV": 14, "5 eV": 9.0}, "plasmonic_quality_−ε1/ε2_at_633_nm": 0.09, "colour_CIELAB": {"L*": 81, "a*": 2, "b*": -1, "C*": 2}, "sunlight_absorbed_by_an_opaque_piece_percent": 42, "daylight_through_a_10_nm_film_percent": 17, "width_of_hyperbolic_range_eV": 0.0, "absorption_of_a_small_sphere_in_water_um2_per_um3": {"400 to 700 nm": 12, "700 to 1350 nm": 2.7}, "mean_interband_ε2_from_800_to_2500_nm": 25}, "structure": {"cell": {"a": 4.229, "c": 3.997}, "sites": [["Y", "1a", 0, 0, 0], ["Pt", "2e", 0, 0.5, 0.5], ["Ag", "1c", 0.5, 0.5, 0]], "relaxed_in": "r²SCAN", "starting_structure": "a calculated one from the Alexandria database"}, "ground_state": {"method": "r²SCAN", "program": "dft", "energy_above_hull_meV_per_atom": 62, "magnetic_order": "none"}, "notes_on_the_results": {"notes": ["The free electrons' plasma energy is 3.77 eV (3.6 across c and 4.1 along c). The plasmon is given for light polarised along c, where the crystal conducts best. That polarisation's ε₁ first rises through zero at 0.69 eV, but with an ε₂ of 16 that is too damped to count as a plasmon. The lowest zero that is sharp, or has little loss, is the plasmon at 12.78 eV.", "Up to 8 eV, the mean ε₂ of the transitions between bands has a local peak of 48 at 1.6 eV. For light polarised along c, the ε₂ of the transitions between bands is already over 1 at 0.3 eV, the lowest energy that is looked at, so no onset is given. A clear window, in which it stays under 1 just above the plasmon, is looked for only where the plasmon lies under 5 eV.", "At 633 nm, by axis, ε is −4.5 + 35i across c and 0.50 + 19i along c. Depending on the polarisation, it reflects 64% across c and 52% along c, a contrast of 12 points.", "The absorption of a small sphere of it in water has no strong, clear peak between 0.5 and 5 eV, but rises to 60 μm² per μm³ by 5 eV. The sphere's plasmon needs ε₁ near −3.5 and a small ε₂.", "From 1.94 eV to 3.64 eV, ε₁ is negative for one polarisation and positive for another, and that is the widest of several such stretches. But to count as hyperbolic it has to be larger in size than ε₂ in both, and no such range is 0.05 eV wide. Within that stretch it comes nearest at 3.44 eV, where ε is −3.2 + 9.1i across c and 5.7 + 16i along c."]}, "run_times": {"this_property": ["r²SCAN single point with independent-particle optics (4 atoms, 800 k-points, 200-point k-mesh for the optics, 71 bands, k·p interpolation between the k-points): 31 s on 4 vCPUs (AMD EPYC)."]}}